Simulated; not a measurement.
{"series": "Selective deposition: a layer of each inhibitor on hydroxylated monoclinic HfO₂(-111), with 2.3 terminal OH and 2.3 bridging OH per nm²", "what_changes": "the inhibitor", "about": "These values are gathered from the members' own records, and the series may have further members that aren't given here. A pair of members is compared in the methods that have both. The methods disagree on it if two put it in opposite orders, each by more than any stated margin, and it's otherwise too close to tell if one is within that margin. Signs are counted likewise. A percentage is null where the mean size is within the margin. Agreement between methods doesn't show that they're right.", "quantities": [{"quantity": "the energy of adding the first molecule, in eV", "methods_and_checks": ["Plane-wave PAW DFT on slabs in the DFT code, with no zero-point terms. Learned potentials proposed the packings, r²SCAN+rVV10 relaxed them, and any other method is a single point on those. Each energy is that of its own equation, and the full layer is by our own criterion. A lower packing may exist. This method's transition states missed our check against measurements: r²SCAN+rVV10 put 18 of 19, mostly of small molecules on silicon and metals, lower against the gas than experiments do, and was off by 0.38 eV on average (76% of their mean size, or 3.7 decades in a rate at 250 °C), and rev-vdW-DF2 by 0.30 eV (59%). A second check judged r²SCAN+rVV10's mean errors by pass marks that we fixed beforehand. Its measurements are mostly of small molecules, and its desorptions mostly of weakly bound ones, near 200 K. The 55 free-energy barriers to desorption from metals were 22% off, mostly too high, which passes, but is no better than guessing one value for all (rev-vdW-DF2 was 30% off, mostly too low, and misses). Without Au and Ag r²SCAN+rVV10's error is 32%, which would miss. The 31 on bare oxides and graphite were 18% off, which passes (rev-vdW-DF2 was 29% off, and misses). The 20 prefactors of desorption were 1.5 decades off, mostly too high, which only just passes, but is no better than guessing one value for all. The 16 free-energy barriers to a first reaction on metals were 26% off, mostly too low, which misses (rev-vdW-DF2 was 26% off, mostly too low, and misses). The 14 free-energy barriers to a layer's decomposition on metals were 51% off, mostly too high, which misses, and is no better than guessing one value for all (rev-vdW-DF2 was 50% off, and misses). The worst was four times too high, in a perfect layer that left its fragments no free site, and 3 more layers gave no value. The 10 chances that a precursor reacts at a collision were 4.2 decades off, too high in 8, which misses, and is no better than guessing one value for all (rev-vdW-DF2 was 4.0 decades off, too high in 8, and misses). About half of those references are our estimates from the dose that saturates a face, whereas the calculation is for its best site. The 12 chances that H₂ or CH₄ reacts at a collision with a metal were 1.6 decades off, too high in 12, which passes (rev-vdW-DF2 was 1.0 decades off, too high in 10, and passes). The 43 full layers' densities were 27% off, which misses. On metals the outcome was right for 42 of 43 molecules that react on heating, and 18 of 27 that leave whole, which misses. Another 5 of its slowest cases hadn't ended. No rate was checked for a precursor of Mo, Ru or Hf, on a native oxide, or for any precursor on a layer. These are calculated steps on ideal slabs, and no forecast of whether or where a film grows, even where the methods agree. A rule that we built on such steps called 22 of 50 published cases of selective deposition rightly (44%), where always saying “no selectivity” gets 25."], "members": [{"member": "BuSH [butanethiol]", "note": "BuSH + OH* → C₄H₉S* + H₂O, up to 3.8 per nm². Its own record lists a doubt.", "r²SCAN+rVV10": -0.35, "rev-vdW-DF2": -0.24, "optB88-vdW": -0.33, "HSE06-D3(BJ)": -0.62, "ωB97M-V": -0.41}, {"member": "SiMe₃(NMe₂) [(dimethylamino)trimethylsilane]", "note": "SiMe₃(NMe₂) + H* → SiC₃H₉* + C₂H₇N, up to 3.1 per nm².", "r²SCAN+rVV10": -1.08, "rev-vdW-DF2": -0.91, "optB88-vdW": -1.05, "HSE06-D3(BJ)": -1.2, "ωB97M-V": -1.12}, {"member": "aniline", "note": "aniline + OH* → C₆H₆N* + H₂O, up to 4.6 per nm². Its own record lists a doubt.", "r²SCAN+rVV10": 0.13, "rev-vdW-DF2": 0.24, "optB88-vdW": 0.12, "HSE06-D3(BJ)": -0.04, "ωB97M-V": 0.03}], "agreement": {"margin": 0.03, "all methods": {"on_each_member's_sign": {"agree": 2, "disagree": 1}, "on_each_pair's_order": {"agree": 3, "disagree": 0}}, "rev-vdW-DF2 against r²SCAN+rVV10": {"on_each_member's_sign": {"agree": 3, "disagree": 0}, "on_each_pair's_order": {"agree": 3, "disagree": 0}, "mean_difference": 0.13, "mean_absolute_difference_as_percent_of_the_mean_size": 25.0, "mean_absolute_difference_in_changes_between_members_as_percent_of_their_mean_size": 5.0}, "optB88-vdW against r²SCAN+rVV10": {"on_each_member's_sign": {"agree": 3, "disagree": 0}, "on_each_pair's_order": {"agree": 3, "disagree": 0}, "mean_difference": 0.0133, "mean_absolute_difference_as_percent_of_the_mean_size": 3.8, "mean_absolute_difference_in_changes_between_members_as_percent_of_their_mean_size": 3.3}, "HSE06-D3(BJ) against r²SCAN+rVV10": {"on_each_member's_sign": {"agree": 2, "disagree": 1}, "on_each_pair's_order": {"agree": 3, "disagree": 0}, "mean_difference": -0.187, "mean_absolute_difference_as_percent_of_the_mean_size": 35.9, "mean_absolute_difference_in_changes_between_members_as_percent_of_their_mean_size": 12.4}, "ωB97M-V against r²SCAN+rVV10": {"on_each_member's_sign": {"agree": 2, "disagree": 0, "too_close_to_tell": 1}, "on_each_pair's_order": {"agree": 3, "disagree": 0}, "mean_difference": -0.0667, "mean_absolute_difference_as_percent_of_the_mean_size": 12.8, "mean_absolute_difference_in_changes_between_members_as_percent_of_their_mean_size": 5.0}}}, {"quantity": "the mean energy of adding a molecule, up to the full layer, in eV", "methods_and_checks": ["Plane-wave PAW DFT on slabs in the DFT code, with no zero-point terms. Learned potentials proposed the packings, r²SCAN+rVV10 relaxed them, and any other method is a single point on those. Each energy is that of its own equation, and the full layer is by our own criterion. A lower packing may exist. This method's transition states missed our check against measurements: r²SCAN+rVV10 put 18 of 19, mostly of small molecules on silicon and metals, lower against the gas than experiments do, and was off by 0.38 eV on average (76% of their mean size, or 3.7 decades in a rate at 250 °C), and rev-vdW-DF2 by 0.30 eV (59%). A second check judged r²SCAN+rVV10's mean errors by pass marks that we fixed beforehand. Its measurements are mostly of small molecules, and its desorptions mostly of weakly bound ones, near 200 K. The 55 free-energy barriers to desorption from metals were 22% off, mostly too high, which passes, but is no better than guessing one value for all (rev-vdW-DF2 was 30% off, mostly too low, and misses). Without Au and Ag r²SCAN+rVV10's error is 32%, which would miss. The 31 on bare oxides and graphite were 18% off, which passes (rev-vdW-DF2 was 29% off, and misses). The 20 prefactors of desorption were 1.5 decades off, mostly too high, which only just passes, but is no better than guessing one value for all. The 16 free-energy barriers to a first reaction on metals were 26% off, mostly too low, which misses (rev-vdW-DF2 was 26% off, mostly too low, and misses). The 14 free-energy barriers to a layer's decomposition on metals were 51% off, mostly too high, which misses, and is no better than guessing one value for all (rev-vdW-DF2 was 50% off, and misses). The worst was four times too high, in a perfect layer that left its fragments no free site, and 3 more layers gave no value. The 10 chances that a precursor reacts at a collision were 4.2 decades off, too high in 8, which misses, and is no better than guessing one value for all (rev-vdW-DF2 was 4.0 decades off, too high in 8, and misses). About half of those references are our estimates from the dose that saturates a face, whereas the calculation is for its best site. The 12 chances that H₂ or CH₄ reacts at a collision with a metal were 1.6 decades off, too high in 12, which passes (rev-vdW-DF2 was 1.0 decades off, too high in 10, and passes). The 43 full layers' densities were 27% off, which misses. On metals the outcome was right for 42 of 43 molecules that react on heating, and 18 of 27 that leave whole, which misses. Another 5 of its slowest cases hadn't ended. No rate was checked for a precursor of Mo, Ru or Hf, on a native oxide, or for any precursor on a layer. These are calculated steps on ideal slabs, and no forecast of whether or where a film grows, even where the methods agree. A rule that we built on such steps called 22 of 50 published cases of selective deposition rightly (44%), where always saying “no selectivity” gets 25."], "members": [{"member": "BuSH [butanethiol]", "note": "BuSH + OH* → C₄H₉S* + H₂O, up to 3.8 per nm². Its own record lists a doubt.", "r²SCAN+rVV10": -0.17, "rev-vdW-DF2": -0.13, "optB88-vdW": -0.23, "HSE06-D3(BJ)": -0.46, "ωB97M-V": -0.24}, {"member": "SiMe₃(NMe₂) [(dimethylamino)trimethylsilane]", "note": "SiMe₃(NMe₂) + H* → SiC₃H₉* + C₂H₇N, up to 3.1 per nm².", "r²SCAN+rVV10": -1.02, "rev-vdW-DF2": -0.85, "optB88-vdW": -1.03, "HSE06-D3(BJ)": -1.16, "ωB97M-V": -1.08}, {"member": "aniline", "note": "aniline + OH* → C₆H₆N* + H₂O, up to 4.6 per nm². Its own record lists a doubt.", "r²SCAN+rVV10": 0.27, "rev-vdW-DF2": 0.32, "optB88-vdW": 0.16, "HSE06-D3(BJ)": 0.06, "ωB97M-V": 0.12}], "agreement": {"margin": 0.03, "all methods": {"on_each_member's_sign": {"agree": 3, "disagree": 0}, "on_each_pair's_order": {"agree": 3, "disagree": 0}}, "rev-vdW-DF2 against r²SCAN+rVV10": {"on_each_member's_sign": {"agree": 3, "disagree": 0}, "on_each_pair's_order": {"agree": 3, "disagree": 0}, "mean_difference": 0.0867, "mean_absolute_difference_as_percent_of_the_mean_size": 17.8, "mean_absolute_difference_in_changes_between_members_as_percent_of_their_mean_size": 10.1}, "optB88-vdW against r²SCAN+rVV10": {"on_each_member's_sign": {"agree": 3, "disagree": 0}, "on_each_pair's_order": {"agree": 3, "disagree": 0}, "mean_difference": -0.06, "mean_absolute_difference_as_percent_of_the_mean_size": 12.3, "mean_absolute_difference_in_changes_between_members_as_percent_of_their_mean_size": 7.8}, "HSE06-D3(BJ) against r²SCAN+rVV10": {"on_each_member's_sign": {"agree": 3, "disagree": 0}, "on_each_pair's_order": {"agree": 3, "disagree": 0}, "mean_difference": -0.213, "mean_absolute_difference_as_percent_of_the_mean_size": 43.8, "mean_absolute_difference_in_changes_between_members_as_percent_of_their_mean_size": 11.6}, "ωB97M-V against r²SCAN+rVV10": {"on_each_member's_sign": {"agree": 3, "disagree": 0}, "on_each_pair's_order": {"agree": 3, "disagree": 0}, "mean_difference": -0.0933, "mean_absolute_difference_as_percent_of_the_mean_size": 19.2, "mean_absolute_difference_in_changes_between_members_as_percent_of_their_mean_size": 7.0}}}]}